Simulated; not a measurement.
{"material": "A free film of monoclinic (P2₁/c) HfO2 with (-111) faces, 6 layers of cations thick, in a 2×1 cell, at its crystal's own lattice, bare, doped with 1 × (2 Y for Hf and 1 O vacancy) in the cell", "series": ["A free film of monoclinic (P2₁/c) HfO2 with (-111) faces, 6 layers of cations thick, at its crystal's own lattice, bare, doped with 1 × (2 Y for Hf and 1 O vacancy) in the cell. What changes is the cell, in which a larger one dilutes the dopants.", "A free film of monoclinic (P2₁/c) HfO2 with (-111) faces, 6 layers of cations thick, in a 2×1 cell, at its crystal's own lattice, bare, doped with 1 × (a dopant's neutral group) in the cell. What changes is the dopant.", "A free film of a compound in the phase monoclinic (P2₁/c) with (-111) faces, 6 layers of cations thick, in a 2×1 cell, at its crystal's own lattice, bare, doped with 1 × (2 Y for the host's cation and 1 O vacancy) in the cell. What changes is the compound.", "A free film of HfO2, 6 layers of cations thick, with 8 in each, at its crystal's own lattice, doped with 1 × (2 Y for Hf and 1 O vacancy) in the cell. What changes is the phase and its face."], "method": "Plane-wave PAW DFT in VASP 6.6.1, with static nuclei and a 600 eV cutoff, on a neutral periodic film of Hf46Y2O95 with 14 Å of vacuum and a dipole correction. It was cut from the crystal's r²SCAN+rVV10 structure (indexed on a cell of 5.087, 5.183 and 5.249 Å at 90.0°, 99.3° and 90.0°), with a face of 13.386 × 7.262 Å at 63.7°. Energies are on a 1×1 k-mesh that is shifted off Γ. Levels are on a 1×2 one with Γ, which can miss a band's edge, and so are HSE06's energies, as differences from r²SCAN+rVV10's. One-shot HSE06 is HSE06's energy and levels on r²SCAN+rVV10's orbitals, without self-consistency. There is no vibrational energy, substrate or electrode. The cell has 48 cation sites, 8 in each layer, so the dopants aren't dilute. At each depth the learned potential PET-MAD, with an electrostatic term of ours, searched their sites and surroundings, from the undoped film's r²SCAN+rVV10 structure. The dopants stay in the named layers of cations, or for an anion beside them, and anything that only balances their charge may lie about a layer further. The middle is only 2 layers under a face's, so it isn't the bulk. It is both central layers, which dopants may share, so the sign of the vacuum's step there can depend on which the search took. r²SCAN+rVV10 relaxed the lowest few, with every atom free and steps from PET-MAD, and the other functionals' values are single points on the lowest that keeps the phase, or failing that the lowest. For the solution energy the undoped film takes up 2 cations of bixbyite Y2O3 and gives off 2 cations of monoclinic HfO2. By our own mark, a doped film keeps its phase if the bonds of the half of its cations that lie furthest from the dopants are, as vectors, within 0.16 Å of the undoped film's on average.", "known_errors": ["r²SCAN+rVV10's segregation energies, against 4 estimated from annealed surfaces (Y in ZrO2 and Al2O3, Ca in MgO and Mg in Al2O3): 143% off on average (our mark is 50%), and 3 are too large in size; 4 of 4 have the right sign. This missed our marks. Their trends across dopants, and the solution energies, are unchecked.", "The crystals' ionisation energies in HSE06, one-shot or self-consistent, against 9 from photoemission on oxides and GaN: 7% off on average (our mark is 10%), and 3 are too large in size; the changes between them are 71% off (mark 50%), and 24 of 27 go the right way. This missed our marks.", "A search with twice the effort, from another seed, found a lower form, by over 0.05 eV a cell, in 3 of 35 of the dopants' depths that keep their phase. The largest gain was 1.05 eV a cell, or 70% of their mean solution energy.", "In PBEsol, Quantum ESPRESSO's energies for each area differ from VASP's by 1.1% on average, in 82 of our bare films.", "On average over the 348 of our bare HfO2 films that had both, one-shot HSE06 differs from self-consistent HSE06 by 0.3% in the energy for each area, +0.05 eV (+0.6%) in the ionisation energy and +0.13 eV (+2.5%) in the gap.", "Another code, our DFT code, with its own PAW files, puts the polar, antipolar and tetragonal crystals' r²SCAN+rVV10 energies over the monoclinic's within 2.1 meV per cation of VASP's, and within 3.5%.", "A dopant's own empty level may be further off. One-shot gaps are wider than self-consistent ones by 10% in TiO2, 32% in CeO2, and within 5% of them in our other compounds that had both.", "A doped film often has several nearly tied forms, and which is lowest can change the vacuum's step by 1 eV, or as much as its whole size."], "doubts": ["Some of these results are doubtful; see the notes after them."], "thickness_at_the_crystal's_density_nm": 1.88, "segregation_energy_eV_per_Y": {"about": "The film's energy with the dopants there, over that with them in its middle.", "in the top layer": {"r²SCAN+rVV10": -1.35, "r²SCAN": -1.267, "PBEsol": -1.187, "LDA": -1.263, "one-shot HSE06": -1.192, "methods_agree_on_the_sign": "yes"}, "in the second layer": {"r²SCAN+rVV10": -0.313, "r²SCAN": -0.259, "PBEsol": -0.251, "LDA": -0.304, "one-shot HSE06": -0.242, "methods_agree_on_the_sign": "yes"}}, "about_the_edges": "Against the vacuum beside each face. The film's own edges are its last filled and first empty levels, wherever in the film they lie.", "the_undoped_film's_own_edges_eV": {"r²SCAN+rVV10": {"top": {"ionisation_energy": 6.85, "electron_affinity": 2.66}, "bottom": {"ionisation_energy": 6.85, "electron_affinity": 2.66}, "gap": 4.18}, "one-shot HSE06": {"top": {"ionisation_energy": 7.6, "electron_affinity": 2.2}, "bottom": {"ionisation_energy": 7.6, "electron_affinity": 2.2}, "gap": 5.4}}, "about_the_sites": "Coordinations are Hoppe's effective ones, with their weighted bond lengths, and charges are Bader's. A vacancy's place is the undoped film's O site that is left over when the others are paired with the doped film's anions. Those often move so that two or more sites share the vacancy, and another of them, a few Å away, could then as well have been given.", "with_the_dopants": {"in the top layer": {"search": "PET-MAD relaxed 886 starts, of which 0 left the phase, and r²SCAN+rVV10 relaxed 3. Of PET-MAD's starts, 3 came from the forms that like dopants or hosts take. The others ended +0.01 and +0.15 eV from this one.", "r²SCAN+rVV10_change_in_the_bonds_far_from_them_A": 0.01, "that_change_in_each_layer_from_the_top_A": [0.27, 0.06, 0.02, 0.01, 0.01, 0.01], "solution_energy_eV_per_Y": {"r²SCAN+rVV10": -0.483, "r²SCAN": -0.429, "PBEsol": -0.421, "LDA": -0.519, "one-shot HSE06": -0.419, "methods_agree_on_the_sign": "yes"}, "change_from_the_undoped_film_in_the_top's_vacuum_over_the_bottom's_eV": {"r²SCAN+rVV10": -0.54, "r²SCAN": -0.54, "PBEsol": -0.52, "LDA": -0.52}, "the_film's_own_edges_eV": {"r²SCAN+rVV10": {"top": {"ionisation_energy": 6.31, "electron_affinity": 2.12}, "bottom": {"ionisation_energy": 6.85, "electron_affinity": 2.66}, "gap": 4.19}, "one-shot HSE06": {"top": {"ionisation_energy": 7.07, "electron_affinity": 1.71}, "bottom": {"ionisation_energy": 7.6, "electron_affinity": 2.24}, "gap": 5.36}}, "r²SCAN+rVV10_sites": [{"what": "Y", "depth_under_the_top_layer_A": -0.25, "coordination": 5.9, "bond_A": 2.292, "bader_charge_e": 2.25}, {"what": "Y", "depth_under_the_top_layer_A": -0.37, "distances_to_those_before_A": [3.9], "coordination": 5.0, "bond_A": 2.215, "bader_charge_e": 2.24}, {"what": "O vacancy", "depth_under_the_top_layer_A": -1.23, "distances_to_those_before_A": [3.73, 2.17]}]}, "in the second layer": {"search": "PET-MAD relaxed 822 starts, of which 0 left the phase, and r²SCAN+rVV10 relaxed 4. Of PET-MAD's starts, 4 came from the forms that like dopants or hosts take. The others ended +0.04, +0.24 and +0.35 eV from this one.", "r²SCAN+rVV10_change_in_the_bonds_far_from_them_A": 0.02, "that_change_in_each_layer_from_the_top_A": [0.47, 0.26, 0.1, 0.04, 0.02, 0.01], "solution_energy_eV_per_Y": {"r²SCAN+rVV10": 0.554, "r²SCAN": 0.578, "PBEsol": 0.515, "LDA": 0.44, "one-shot HSE06": 0.531, "methods_agree_on_the_sign": "yes"}, "change_from_the_undoped_film_in_the_top's_vacuum_over_the_bottom's_eV": {"r²SCAN+rVV10": -0.34, "r²SCAN": -0.34, "PBEsol": -0.32, "LDA": -0.31}, "the_film's_own_edges_eV": {"r²SCAN+rVV10": {"top": {"ionisation_energy": 6.5, "electron_affinity": 2.29}, "bottom": {"ionisation_energy": 6.84, "electron_affinity": 2.63}, "gap": 4.22}, "one-shot HSE06": {"top": {"ionisation_energy": 7.26, "electron_affinity": 1.82}, "bottom": {"ionisation_energy": 7.6, "electron_affinity": 2.16}, "gap": 5.44}}, "r²SCAN+rVV10_sites": [{"what": "Y", "depth_under_the_top_layer_A": 2.97, "coordination": 6.6, "bond_A": 2.273, "bader_charge_e": 2.24}, {"what": "Y", "depth_under_the_top_layer_A": 2.8, "distances_to_those_before_A": [3.84], "coordination": 6.7, "bond_A": 2.254, "bader_charge_e": 2.24}, {"what": "O vacancy", "depth_under_the_top_layer_A": -0.35, "distances_to_those_before_A": [4.82, 4.85]}]}, "in the middle": {"search": "PET-MAD relaxed 844 starts, of which 0 left the phase, and r²SCAN+rVV10 relaxed 3. Of PET-MAD's starts, 5 came from the forms that like dopants or hosts take. The others ended +0.21 and +0.24 eV from this one.", "r²SCAN+rVV10_change_in_the_bonds_far_from_them_A": 0.02, "that_change_in_each_layer_from_the_top_A": [0.05, 0.09, 0.27, 0.04, 0.01, 0.0], "solution_energy_eV_per_Y": {"r²SCAN+rVV10": 0.867, "r²SCAN": 0.838, "PBEsol": 0.765, "LDA": 0.744, "one-shot HSE06": 0.773, "methods_agree_on_the_sign": "yes"}, "change_from_the_undoped_film_in_the_top's_vacuum_over_the_bottom's_eV": {"r²SCAN+rVV10": -0.21, "r²SCAN": -0.21, "PBEsol": -0.19, "LDA": -0.19}, "the_film's_own_edges_eV": {"r²SCAN+rVV10": {"top": {"ionisation_energy": 6.64, "electron_affinity": 2.79}, "bottom": {"ionisation_energy": 6.85, "electron_affinity": 3.01}, "gap": 3.84}, "one-shot HSE06": {"top": {"ionisation_energy": 7.39, "electron_affinity": 2.35}, "bottom": {"ionisation_energy": 7.61, "electron_affinity": 2.57}, "gap": 5.04}}, "r²SCAN+rVV10_sites": [{"what": "Y", "depth_under_the_top_layer_A": 6.65, "coordination": 6.7, "bond_A": 2.272, "bader_charge_e": 2.24}, {"what": "Y", "depth_under_the_top_layer_A": 6.45, "distances_to_those_before_A": [3.49], "coordination": 5.8, "bond_A": 2.217, "bader_charge_e": 2.22}, {"what": "O vacancy", "depth_under_the_top_layer_A": 6.11, "distances_to_those_before_A": [4.2, 2.0]}]}}, "r²SCAN+rVV10_structure_with_the_dopants_in_the_top_layer": {"cell_A": [[13.386, 0.0, 0.0], [3.221, 6.509, 0.0], [0.0, 0.0, 32.2]], "fractional_positions": {"O": "0.2393 0.8411 0.7826; 0.6751 0.4866 0.7723; 0.9347 0.9577 0.7705; 0.4135 0.9864 0.7694; 0.1935 0.4921 0.7649; 0.5448 0.1581 0.7612; 0.9168 0.5537 0.7557; 0.0506 0.1594 0.7546; 0.4069 0.5177 0.7446; 0.7471 0.1542 0.7225; 0.2472 0.1665 0.7209; 0.5190 0.6849 0.7152; 0.0318 0.6934 0.7117; 0.7279 0.7856 0.7098; 0.2004 0.8238 0.7039; 0.3989 0.2274 0.6862; 0.8979 0.2266 0.6848; 0.5767 0.3416 0.6735; 0.0753 0.3462 0.6733; 0.3533 0.8688 0.6655; 0.8601 0.8699 0.6642; 0.6961 0.5172 0.6537; 0.1995 0.5125 0.6509; 0.5609 0.8923 0.6437; 0.0592 0.8915 0.6361; 0.4008 0.5357 0.6257; 0.9009 0.5387 0.6254; 0.6798 0.0616 0.6201; 0.1785 0.0675 0.6188; 0.3630 0.1773 0.6080; 0.8569 0.1913 0.6072; 0.5504 0.5908 0.5873; 0.0527 0.5804 0.5852; 0.7290 0.7111 0.5762; 0.2298 0.7116 0.5748; 0.5097 0.2356 0.5691; 0.0078 0.2368 0.5682; 0.8508 0.8831 0.5562; 0.3499 0.8838 0.5556; 0.7113 0.2581 0.5415; 0.2124 0.2580 0.5409; 0.5533 0.9053 0.5284; 0.0531 0.9050 0.5279; 0.3334 0.4294 0.5215; 0.8316 0.4312 0.5214; 0.5105 0.5555 0.5102; 0.0095 0.5571 0.5094; 0.7048 0.9509 0.4898; 0.2038 0.9529 0.4893; 0.8815 0.0782 0.4778; 0.3823 0.0771 0.4778; 0.6610 0.6031 0.4714; 0.1617 0.6027 0.4708; 0.5030 0.2498 0.4582; 0.0022 0.2504 0.4581; 0.3643 0.6242 0.4437; 0.8638 0.6243 0.4432; 0.7054 0.2721 0.4309; 0.2057 0.2715 0.4308; 0.4850 0.7965 0.4240; 0.9846 0.7970 0.4240; 0.6628 0.9230 0.4125; 0.1630 0.9226 0.4123; 0.3548 0.3226 0.3917; 0.8546 0.3222 0.3917; 0.5353 0.4431 0.3805; 0.0353 0.4431 0.3804; 0.8130 0.9718 0.3737; 0.3133 0.9716 0.3736; 0.6561 0.6158 0.3611; 0.1559 0.6157 0.3610; 0.5165 0.9938 0.3466; 0.0164 0.9938 0.3465; 0.3598 0.6401 0.3332; 0.8597 0.6402 0.3332; 0.6368 0.1665 0.3260; 0.1369 0.1663 0.3260; 0.3160 0.2791 0.3142; 0.8158 0.2793 0.3142; 0.5120 0.6865 0.2950; 0.0119 0.6867 0.2949; 0.6872 0.8183 0.2842; 0.1872 0.8182 0.2842; 0.9644 0.3441 0.2776; 0.4644 0.3441 0.2776; 0.3028 0.9878 0.2544; 0.8028 0.9878 0.2544; 0.1689 0.3501 0.2452; 0.6689 0.3501 0.2452; 0.5189 0.0165 0.2346; 0.0189 0.0166 0.2346; 0.7856 0.5305 0.2310; 0.2857 0.5304 0.2310; 0.4750 0.6613 0.2175; 0.9749 0.6612 0.2174", "Y": "0.5967 0.8213 0.7552; 0.8622 0.2936 0.7516", "Hf": "0.1103 0.8397 0.7547; 0.3628 0.2792 0.7470; 0.5839 0.3754 0.7387; 0.0872 0.3880 0.7376; 0.3391 0.8349 0.7368; 0.8661 0.8351 0.7293; 0.7592 0.2069 0.6571; 0.2592 0.1996 0.6564; 0.5172 0.6549 0.6497; 0.0230 0.6513 0.6460; 0.7377 0.7539 0.6456; 0.2366 0.7561 0.6425; 0.9968 0.2038 0.6354; 0.5000 0.2018 0.6353; 0.4106 0.5723 0.5593; 0.9093 0.5712 0.5589; 0.6736 0.0177 0.5517; 0.1721 0.0205 0.5510; 0.3897 0.1214 0.5456; 0.8892 0.1222 0.5455; 0.6515 0.5703 0.5382; 0.1524 0.5701 0.5368; 0.5633 0.9377 0.4616; 0.0627 0.9389 0.4613; 0.8246 0.3863 0.4537; 0.3257 0.3849 0.4537; 0.5415 0.4893 0.4485; 0.0413 0.4891 0.4481; 0.8037 0.9359 0.4402; 0.3039 0.9359 0.4401; 0.7147 0.3055 0.3647; 0.2148 0.3054 0.3647; 0.4775 0.7543 0.3563; 0.9773 0.7545 0.3562; 0.6960 0.8514 0.3501; 0.1960 0.8512 0.3500; 0.4552 0.3077 0.3429; 0.9550 0.3077 0.3429; 0.6263 0.1227 0.2624; 0.1263 0.1227 0.2624; 0.3714 0.6721 0.2619; 0.8714 0.6721 0.2619; 0.3460 0.2316 0.2534; 0.8459 0.2317 0.2534; 0.6029 0.6748 0.2451; 0.1029 0.6747 0.2450"}}, "notes_on_the_results": {"doubts": ["With the dopants in the second layer, the O vacancy has ended at or partly at the top face, so the values there include its own segregation."]}, "run_times": ["a crystal's r²SCAN+rVV10 relaxation in VASP, with steps from PET-MAD (12 atoms): 473 s on 16 vCPUs (AMD EPYC).", "a search of the faces with the learned potential PET-MAD, 4 runs (72 to 144 atoms): 205 to 879 s each on 16 vCPUs (AMD EPYC, Intel Xeon).", "a film's r²SCAN+rVV10 relaxation in VASP, with steps from PET-MAD (72 atoms): 1,183 s on 16 vCPUs (AMD EPYC).", "a film's r²SCAN+rVV10 relaxation in VASP, with steps from PET-MAD, 13 runs (143 to 144 atoms): 1,724 to 2,759 s each on 32 vCPUs (AMD EPYC, Intel Xeon).", "a search of the dopants' sites with the learned potential PET-MAD, 12 runs (143 atoms): 471 to 923 s each on 32 vCPUs (AMD EPYC, Intel Xeon).", "a search of the dopants' sites with the learned potential PET-MAD, 3 runs (143 atoms): 105 to 163 s each on 8 vCPUs (AMD EPYC, Intel Xeon).", "a film's single points in VASP, in r²SCAN+rVV10, r²SCAN, PBEsol and the LDA, with Bader's charges by critic2, 4 runs (143 to 144 atoms): 2,688 to 3,178 s each on 32 vCPUs (AMD EPYC).", "a film's one-shot HSE06 single point in VASP, after one in r²SCAN+rVV10, 4 runs (143 to 144 atoms): 2,692 to 3,928 s each on 32 vCPUs (AMD EPYC, Intel Xeon).", "a crystal's single points in VASP, in r²SCAN+rVV10, r²SCAN, PBEsol and the LDA, with Bader's charges by critic2 (24 atoms): 278 s on 8 vCPUs (Intel Xeon).", "a crystal's one-shot HSE06 single point in VASP, after one in r²SCAN+rVV10, 2 runs (24 to 40 atoms): 340 to 751 s each on 16 vCPUs (AMD EPYC, Intel Xeon).", "a crystal's r²SCAN+rVV10 relaxation in VASP, with steps from PET-MAD (40 atoms): 1,171 s on 32 vCPUs (AMD EPYC).", "a crystal's single points in VASP, in r²SCAN+rVV10, r²SCAN, PBEsol and the LDA, with Bader's charges by critic2 (40 atoms): 1,337 s on 32 vCPUs (AMD EPYC).", "a crystal's single points in VASP, in r²SCAN+rVV10, r²SCAN, PBEsol and the LDA, with Bader's charges by critic2 (12 atoms): 176 s on 16 vCPUs (AMD EPYC).", "a crystal's one-shot HSE06 single point in VASP, after one in r²SCAN+rVV10 (12 atoms): 135 s on 8 vCPUs (AMD EPYC)."]}